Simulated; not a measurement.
{"formula": "Na2Ga2Te3", "space_group": "C2/m", "property": "Bader charges", "method": {"name": "r²SCAN+rVV10, with Bader's analysis of the density", "program": "our DFT code", "known_error": "In our tests on over 100 crystals, our DFT code's and VASP's mean charges of an element differed by 0.01 e in the median, and by about 0.3 e at most, in perchlorates, where our DFT code's match a calculation with all the electrons."}, "notes": ["A Bader charge is not an oxidation state: in a salt it's usually smaller, and in an alloy it also counts how the atoms share the space.", "Our own script averages the atoms' charges, and gives any maximum of the density on a bond between two like atoms of a non-metal or metalloid to those atoms.", "The values leave out spin–orbit coupling.", "The remaining notes are on the crystal's structure and ground state.", "The gap in r²SCAN+rVV10 is typically 20 to 30% too narrow, by our tests."], "structure": {"cell": {"a": 7.401, "b": 12.826, "c": 8.978, "beta": 105.96}, "sites": [["Na", "2a", 0, 0, 0], ["Na", "2d", 0, 0.5, 0.5], ["Na", "4g", 0, 0.3314, 0], ["Ga", "8j", 0.0464, 0.1664, 0.6395], ["Te", "4i", 0.2513, 0, 0.7585], ["Te", "8j", 0.2478, 0.1672, 0.2435]], "relaxed_in": "r²SCAN+rVV10", "starting_structure": "a calculated one, made by putting other elements into a structure from the Materials Project or the Crystallography Open Database and relaxing it with the learned potential PET-OMat"}, "values": {"mean_charges_e": {"Na": 0.85, "Ga": 0.53, "Te": -0.92}, "mean_basin_volumes_Å3": {"Na": 10.5, "Ga": 19.3, "Te": 48.4}}, "ground_state": {"method": "r²SCAN+rVV10", "program": "our DFT code", "energy_above_hull_meV_per_atom": 0, "magnetic_order": "none"}, "run_times": {"this_property": ["Our DFT code, r²SCAN+rVV10 single point with Bader charges (14 atoms, 100 k-points): 21 s on 16 vCPUs (Intel Xeon)."]}}